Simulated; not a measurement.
{"formula": "NaClO3", "space_group": "P2_13", "property": "the electronic and static permittivities, Born charges and optical vibrations at Γ", "method": {"name": "the dielectric response, starting from the crystal as relaxed in BLYP", "program": "our DFT code", "run_in": "BLYP", "as_run": ["Our DFT code calculated the response to a field and the vibrations at Γ by perturbation theory in BLYP, for the relaxed crystal."], "by_quantity": ["birefringence: BLYP, of the electrons alone, at long wavelengths; in size", "refractive index: BLYP, of the electrons alone, at long wavelengths"], "in_general": "Perturbation theory gives the electronic permittivity and, except in most magnets, the Born charges. Where it can't take the ground state's functional, another stands in. Harmonic vibrations give the ions' part. Against measurements, r²SCAN's electronic permittivity was typically 5% off (HSE06's 2%), at worst 31% high or 66% low, and the top frequency 3%. Across 120 crystals, r²SCAN's static permittivity was typically 4% off below 20, and 21% above. Our DFT code gives the electrons' response and force constants. A repeat uses VASP. Our own scripts take slopes where runs give only forces or Berry phases, impose symmetry and sum rules, find the modes, and apply Gonze and Lee's formulas."}, "notes": ["Our DFT code calculated the response to a field and the vibrations at Γ by perturbation theory in BLYP, for the relaxed crystal."], "values": {"electronic_permittivity": 2.32, "static_permittivity": 5.9, "refractive_index": 1.523, "birefringence": 0, "lowest_optical_vibration_at_Γ_in_cm⁻¹": 69, "highest_vibration_at_Γ_without_the_longitudinal_shift_in_cm⁻¹": 883, "highest_vibration_at_Γ_with_the_longitudinal_shift_in_cm⁻¹": 923}, "structure": {"cell": {"a": 6.768}, "sites": [["Na", "4a", 0.0678, 0.0678, 0.0678], ["Cl", "4a", 0.4195, 0.4195, 0.4195], ["O", "12b", 0.0021, 0.1946, 0.404]], "relaxed_in": "BLYP", "starting_structure": "a measured one from the Crystallography Open Database"}, "notes_on_the_results": {"notes": ["Electronic permittivity ε∞, with the ions held: 2.32. Well below the gap and above the vibrations, the mean gives a refractive index of 1.523.", "Born charges in e, as means over directions: Na +1.17, Cl +2.13 (principal values +1.12, +2.63 and +2.63), O −1.10 (principal values −1.96, −0.71 and −0.63).", "Static permittivity, with the ions free and the cell held: 5.94. Of the 3.62 that the ions add to the mean, 0.92 comes from the vibration at 129 cm⁻¹ (kinetic energy 47% O and 47% Na), 0.78 from that at 157 cm⁻¹ (58% Na, 31% O and 12% Cl) and 0.61 from that at 115 cm⁻¹ (71% O and 23% Na). The lowest vibration that adds 0.1 or more is at 77 cm⁻¹ (42% O, 29% Cl and 29% Na), and adds 0.31. The polar vibrations' mean frequency, weighted by what each adds and taken over inverse squares, is 127 cm⁻¹.", "Optical vibrations at Γ, without the longitudinal shift, run from 69 to 883 cm⁻¹, and number 57. The lowest one's kinetic energy is 52% O, 29% Cl and 19% Na, and the highest one's 62% O and 38% Cl. With the field that a long polar wave brings, the highest frequency in any direction is 923 cm⁻¹."]}, "run_times": {"this_calculation": ["Our DFT code, BLYP DFPT Γ-point phonons, permittivity and Born charges with their ground state (20 atoms, 32 k-points): 2.3 min on 16 vCPUs (Intel Xeon)."]}}